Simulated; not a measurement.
{"formula": "Y2Rh3Pt", "space_group": "R-3m", "property": "plasma frequency and Fermi velocity", "method": {"name": "r²SCAN", "program": "The DFT code and BoltzTraP2 26.3.1", "known_error": "In our tests on 28 metals, its plasma frequencies missed the measured ones by 13% in the median and were mostly too high, most of all in the magnets Fe and FeSn, at 1.7 and 2.6 times the measured."}, "notes": ["BoltzTraP2 interpolated the bands from 1469 irreducible k-points. The sums over the Fermi surface are at 300 K, without spin–orbit coupling. The plasma frequency is Drude's, unscreened. All electrons are taken to have one mean free path λ, which isn't calculated. Correlations that make electrons heavier are left out."], "values": {"plasma_frequency_eV": 3.63, "rms_fermi_velocity_1e5_m_per_s": 3.72, "resistivity_times_mean_free_path_1e-16_ohm_m2": 15.0, "lowest_plasma_frequency_eV": 3.58, "highest_plasma_frequency_eV": 3.73, "resistivity_times_mean_free_path_along_best_axis_1e-16_ohm_m2": 14.1, "resistivity_times_mean_free_path_along_worst_axis_1e-16_ohm_m2": 15.5}, "structure": {"cell": {"a": 5.322, "c": 13.072}, "sites": [["Y", "6c", 0, 0, 0.3758], ["Rh", "9d", 0.5, 0, 0.5], ["Pt", "3a", 0, 0, 0]], "relaxed_in": "r²SCAN", "starting_structure": "a calculated one from the Alexandria database"}, "ground_state": {"method": "r²SCAN", "program": "dft", "energy_above_hull_meV_per_atom": 0, "magnetic_order": "none"}, "notes_on_the_results": {"notes": ["The plasma frequency is 3.58 eV in the ab plane and 3.73 along c, with a root mean square of 3.63. On their own k-mesh, these sums have 0.65 states per eV and atom at the Fermi level.", "The resistivity times λ is 15.5 × 10⁻¹⁶ Ω m² in the ab plane and 14.1 along c, with a harmonic mean of 15.0."]}, "run_times": {"this_property": ["r²SCAN single point with band energies, 2 runs (6 atoms, 432 k-points): 12 s (bands at 85 k-points) and 16 s (bands at 198 k-points) on 4 vCPUs (AMD EPYC).", "r²SCAN single point with band energies, 5 runs (6 atoms, 432 k-points): from 8 s (bands at 489 k-points) to 17 s (bands at 1,469 k-points) on 16 vCPUs (AMD EPYC), summing to 54 s.", "BoltzTraP2, band interpolation and Boltzmann transport, 4 runs (6 atoms, 6 bands): from 5 s (198 irreducible k-points) to 18 s (1,469 irreducible k-points) on 4 vCPUs (AMD EPYC), summing to 36 s.", "Together these used 19 vCPU-minutes."]}}